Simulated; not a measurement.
{"formula": "ScInS2", "space_group": "R-3m", "property": "point defect", "of": {"defect": "interstitial In"}, "method": {"name": "r²SCAN supercell at one k-point, searched from several starting structures in PBEsol, corrected for its size, and set against HSE06's band edges", "program": "VASP 6.6.1, with our DFT code for the band edges and the permittivity, and pydefect 0.10.1 for the correction"}, "notes": ["Charges from +1 to −3 were calculated, in a supercell of 48 atoms whose images lie 10.8 Å apart. There, at one mean-value k-point, away from Γ, VASP relaxed 13 defect structures with PBEsol, and then, with r²SCAN, the best at each charge that the defect held. A relaxation stops, often at its first step in the second functional, once it is predicted to gain under 4 meV more in the first or 8 meV in the second, and that gain is counted. One that runs out of steps may have up to 50 meV left. The size correction (after Kumagai and Oba) uses a static permittivity of 44 to 119 by axis.", "Each charge's spin was chosen at a k-point that splits degenerate levels, and in PBEsol unless another came close there, so a higher one may be the true one. Only its likeliest places were calculated, so a lower one may have been missed. Only the nearest neighbours are listed, so longer bonds may be left out."], "caution": "Some of these results are doubtful; see the notes after them.", "values": {"host_band_gap_eV": 0.83, "stable_charges": [1, -1], "transition_levels": [{"charges": "+1/-1", "above_valence_band_eV": 0.6, "below_conduction_band_eV": 0.23}], "formation_energy_with_fermi_level_at_valence_band_top_eV": {"+1": 0.35, "0": 1.1, "-1": 1.56}, "formation_energy_with_fermi_level_in_mid_gap_eV": 0.76, "growth_for_these_energies": {"favours_the_defect": "most", "chemical_potentials_from_elements_at_0_K_eV": {"In": 0.0}, "in_equilibrium_with": ["the phases into which the crystal would decompose, in its place", "elemental In"]}, "capture_of_a_carrier": {"charge_before": -1, "captures": "hole", "zero_phonon_line_eV": 0.46, "relaxation_energy_eV": 0.3, "mean_phonon_energy_meV": 15, "huang_rhys_factor": 20.7, "classical_barrier_to_nonradiative_capture_eV": 0.02, "emission_peak_if_radiative_eV": null, "emission_width_at_300_K_eV": null}}, "structure": {"cell": {"a": 3.753, "c": 22.289}, "sites": [["Sc", "3a", 0, 0, 0], ["In", "3b", 0, 0, 0.5], ["S", "6c", 0, 0, 0.2691]], "relaxed_in": "r²SCAN", "starting_structure": "a calculated one from the Alexandria database"}, "ground_state": {"method": "r²SCAN", "program": "our DFT code", "energy_above_hull_meV_per_atom": 49, "magnetic_order": "none"}, "notes_on_the_results": {"notes": ["Aligned by the mean electrostatic potential, HSE06's valence-band top lies 0.18 eV below r²SCAN's, and its conduction-band bottom 0.04 eV above r²SCAN's, whose gap is 0.62 eV with the supercell's settings. Unless it is said below, a deep level stays put while those edges move, so its depth changes by that edge's shift.", "The level (+1/−1) takes more than one electron at once (negative U), and there the charge 0 lies 0.15 eV higher.", "At a charge of +1, it has 4 S at 2.62 to 3.14 Å and 3 In at 2.94 to 2.98 Å, and 2 In atoms have moved 0.9 Å away from it. At a charge of −1, it has 4 S at 2.77 to 3.21 Å and 3 In at 2.92 to 2.99 Å, and 3 In atoms have moved 0.7 to 1.0 Å away from it.", "These energies put the crystal 49 meV per atom above its competing phases of other formulas, so it is taken as level with them, which narrows the chemical potentials' range or fixes them.", "At a charge of −1 the defect can capture a hole from the valence-band top, which frees 0.46 eV. The atoms then move, by 8.2 amu^½ Å in mass-weighted distance, and give 0.30 eV to phonons, so the emission peaks at 0.15 eV. Of that relaxation, 0.13 eV is the correction for the cell's size, mostly for the ions' polarisation beyond it. The motion and its forces are only those within the cell. By the forces that set off that motion, the phonons' mean energy is 15 meV, and so the Huang–Rhys factor is 21. That makes the band 0.16 eV wide at half its height in the cold, and 0.30 eV at 300 K. The two states' parabolas cross 0.02 eV up, which is the classical barrier to capture without light. Any error in HSE06's gap passes into these energies. This capture is at the level (0/−1), 0.46 eV above the valence-band top and 0.38 eV below the conduction-band bottom. That isn't among the levels above, since the state at a charge of 0 misses being stable by 0.15 eV where it comes nearest. In that state, with one unpaired electron and 33% of the atoms' spin on three In, it has 4 S at 2.79 to 3.14 Å and 3 In at 2.90 to 2.99 Å, and 2 In atoms have moved 0.8 to 1.0 Å away from it. Stiff modes rule the phonons' mean energy, so the Huang–Rhys factor is a lower bound. By these energies so much of what the capture frees goes to phonons that it would hardly give light, so its peak and width are only for information. In our tests in GaN, this method's emission peaks were 0.15 to 0.9 eV too low.", "These further numbers aren't settled. A state at a charge of −3 isn't counted, since a carrier is too loosely held for this method to be trusted on its energy. If it is counted, then by r²SCAN's own states, at +1, 0, −1 and −3, (−1/−3) lies 0.05 eV below the conduction-band bottom. A carrier in a wide orbital is counted from its band edge there, and moves with it from r²SCAN to HSE06. The energy of so spread an electron depends on the cell. At its one k-point, the perfect crystal's lowest empty level lies 0.18 eV above the conduction-band bottom.", "The remaining notes are on the crystal's structure and ground state.", "Another structure of this formula, one built by analogy with a form of TlScS₂, in space group P6_3/mmc, lies 7 meV per atom below the crystal.", "At its size, the gap in r²SCAN is typically 20 to 40% too narrow, by our tests, and can be under half the real one."], "on_the_method": {"known_error": "This sort of defect wasn't checked systematically, but donors' levels deeper than 0.1 eV were 0.4 eV from measured ones on average, and anion vacancies' 0.6 eV; formation energies were 0.5 eV off for Schottky and Frenkel pairs, nearly all in halides, and a like calculation of neutral oxygen vacancies was 0.8 eV off."}}, "run_times": {"this_property": ["Our DFT code, r²SCAN single point, 2 runs (4 atoms): 4 s (100 k-points) and 4 s (400 k-points) on 4 vCPUs (Intel Xeon).", "Our DFT code, HSE06 single point with band energies (4 atoms, 196 k-points, bands at 2 k-points): 23 s on 16 vCPUs (Intel Xeon).", "Our DFT code, r²SCAN single point with band energies (4 atoms, 256 k-points, bands at 4 k-points): 4 s on 4 vCPUs (Intel Xeon).", "Our DFT code, r²SCAN DFPT Γ-point phonons, permittivity and Born charges with their ground state (4 atoms, 196 k-points, further k-points of its own for the field's response): 45 s on 4 vCPUs (Intel Xeon).", "Our DFT code, r²SCAN DFPT Γ-point phonons with their ground state (4 atoms, 722 k-points): 26 s on 16 vCPUs (Intel Xeon).", "pydefect, finite-size charge corrections, 15 runs: 2 to 4 s each on 4 vCPUs, summing to 35 s.", "Its runs, timed or not, include those on the perfect crystal, and any on an element, but not those behind its hull of competing phases."]}}